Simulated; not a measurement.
{"subject": "A step of wet etching: the Si–O bond of Si(OH)₂F–OSi(OH)₃, attacked in water by F⁻ with NH₄⁺, with 3 further water molecules", "context": "The cluster is a free molecule that stands for one site of SiO₂, with no lattice to hold it. The etchant is met in ammonium fluoride. Clusters and etchants are crossed systematically, so this needn't be a workable etch, and one step's rate isn't a film's etch rate.", "cluster_smiles": "O[Si](O)(O)[O:2][Si:1](O)(O)F", "etchant_smiles": "[F-:3].[NH4+]", "numbered_atoms": "1 is the centre, 2 leaves it, and 3 or an atom like it attacks. Protons on N, O, S and halogens are free to move, so the names are of the starting forms.", "total_charge": 0, "method": {"search": "A learned potential (OrbMol-v2), with a correction for the solvent that we fitted to DFT, searched at random for the complexes, intermediates and saddles, with protons passing directly or by way of the other molecules. It kept only paths on which the named etchant breaks the named bond, though a water may bind the centre too, and which leave the cluster's other bonds whole. So an attack by another of the molecules, on another bond or on a capping group may be faster. Most of that search ran on a quicker network that we taught to copy the potential, which then refined the lowest. All structures are closed shells, so no path by way of radicals, or of the solid's own electrons and holes, was searched.", "structures_and_vibrations": "B3LYP-D4 in PySCF, in a C-PCM continuum of water with SMD's radii (but at least 2 Å for metals), then converged the lowest candidates, followed each saddle downhill to both its ends by relaxations in short steps, and gave the vibrations, by differences of its forces. Its basis is def2-SVP on H to F, and def2-TZVP on heavier atoms without the main groups' f functions, with diffuse functions on N, chalcogens and halogens. Every structure, vibration and energy here is from DFT or beyond. ", "energies": "Final energies are single points by PySCF, in the def2-TZVPD basis with density fitting, in SMD's continuum of water at 25 °C, with SMD18's radii for Br and I and at least 2 Å for each metal. Elements past Kr have def2's scalar-relativistic core potentials, and there is no other relativity, no spin–orbit coupling and no counterpoise correction. The second continuum is C-PCM, with 1.2 times the van der Waals radii (1.32 Å for H, and at least 2.4 Å for metals) and no surface tensions. The values in a vacuum are on the same structures. There most ions with two or more negative charges don't bind their last electrons, which only the basis holds in. CCSD(T) is a composite estimate of its basis limit in a vacuum, with ωB97M-V's solvation energy added: Hartree–Fock in quadruple zeta, MP2's correlation extrapolated from triple and quadruple zeta (both by PySCF), and Psi4's DLPNO-CCSD(T) less its local MP2 in triple zeta, with its normal cut-offs, but for a tight one on pairs and looser ones on triples. The bases are jun-cc-pV(n+d)Z for H, B to F and Al to Cl, cc-pwCVnZ for the d block, and aug-cc-pwCVnZ less its highest diffuse shell for the heavier p block, with core potentials from Cu on. The d block's outer cores and the heavier p block's d shells are correlated, and other cores are frozen. On 14 small reactions of ours, the local approximation was 0.014 eV (0.6% of their mean size) from canonical CCSD(T) on average, and at most 0.04 eV (3%), and bound every complex a little too weakly.", "charges_and_bond_orders": "Charges, Wiberg's bond orders (both in intrinsic atomic orbitals) and frontier levels are ωB97M-V's in SMD. Atoms are numbered by their lines in that point's own structure, and angles are in degrees.", "free_energies": "A free energy adds to each method's energy the zero-point and thermal terms of a rigid rotor and harmonic oscillator, with Grimme's free-rotor entropy for soft modes, at 1 mol/L. Each state is the lowest arrangement that was found for it, with no symmetry number or entropy of conformers, so values are for one bond. Changes of conformer and of hydrogen bonds, the moves of protons away from an intermediate's centre or within the reactants' and products' complexes, and a metal's uptake of water are all taken to be fast.", "barriers_and_rates": "The barrier is the largest rise in free energy along the path, from the separate reactants, their complex, or any intermediate that is reached before that rise's top. B3LYP-D4, with estimated thermal terms, judges which minima off the path are so reached. But where such a minimum seemed deep enough to raise the barrier, and its way in lay within about 30 kJ/mol of that top, ωB97M-V at 25 °C settles it for all methods. Every method's barrier is along the path that is lowest by ωB97M-V, which needn't be its own lowest. Rates are Eyring's, with no tunnelling or recrossing. The continuum is that of pure water at 25 °C at every temperature, which is a rough stand-in for a hot or concentrated bath, and its own entropy is counted in the energy. Bringing molecules together costs a gas's entropy here, so a barrier from the separate reactants probably grows too fast with temperature, by roughly 15 kJ/mol in 100 K, and these rates give no reliable activation energy."}, "known_errors": "These calculations missed their check against measurements, in every method. On 31 measured rates of molecules in water, ωB97M-V's barriers are 13 kJ/mol (17%) off on average, which is over a hundredfold in rate. It orders 49 of 53 clearly different pairs of molecules' rates rightly, but its differences are about as far off as the measured ones are large. Against 19 etch rates of Si, Ge and their compounds, each taken as one site's barrier, it's 27 kJ/mol (30%) off, and orders only 16 of 21 clear pairs rightly, so it doesn't predict selectivities. Its 22 activation energies are 30 kJ/mol (51%) too low on average. No molecule tested an oxidation, fluoride's attack on Si, or any bond of Si or Ge but Si–O, and nothing tested HfO₂, ZrO₂, a low-k film or any III–V compound but AlN. For Si–O bonds, ωB97M-V's barriers are 13 kJ/mol (19%) too high on average for four methylsiloxanes with H₃O⁺ and OH⁻, but 30 (30%) too low against six etch rates of silica. In our own tests, three new searches in place of the one, with an earlier and less thorough way of following them up, moved 102 barriers by 4 kJ/mol (6%) on average, 13 of them by over 10, and by at most 26. Converging and vibrating the structures again in a triple-zeta basis on every atom moved 21 smaller cases' barriers by 1.2 kJ/mol (1.4%) on average, and by at most 4. The forces leave out the grid's response. Adding it, on a finer grid, moved 34 structures' free energies by 0.3 kJ/mol on average (0.4% of a typical barrier), and by at most 3.", "separate_reactants": {"about": "The zero of every level is the cluster alone at 1 mol/L, and the etchant together with its waters at 1 mol/L, each in the continuum. That leaves out the coming together of F⁻ and NH₄⁺ from a dilute bath, whose free energy is −6 kJ/mol by ωB97M-V at 1 mol/L, from three waters round each. The etchant's waters are arranged as in a further search, for forms with fewer hydrogen bonds, whose softer vibrations lower the free energy. ", "cluster": {"centre": "Si6", "centre's_charge": 2.04, "centre's_neighbours": [{"atoms": "Si6–O5", "group": "O(Si), which leaves", "length_ang": 1.609, "bond_order": 0.73, "charge": -1.03, "hydrogen_bonds_accepted": 0}, {"atoms": "Si6–O7", "group": "OH", "length_ang": 1.621, "bond_order": 0.78, "charge": -0.91, "hydrogen_bonds_accepted": 0, "angle_from_the_leaving_atom": 114}, {"atoms": "Si6–O8", "group": "OH", "length_ang": 1.618, "bond_order": 0.78, "charge": -0.91, "hydrogen_bonds_accepted": 0, "angle_from_the_leaving_atom": 109}, {"atoms": "Si6–F9", "group": "F", "length_ang": 1.608, "bond_order": 0.63, "charge": -0.58, "hydrogen_bonds_accepted": 0, "angle_from_the_leaving_atom": 106}], "highest_filled_eV": -11.588, "lowest_empty_eV": 0.46, "imaginary_modes_counted_as_real_per_cm": ["20i"]}, "etchant_with_its_waters": {"molecules": "F⁻ + NH₄⁺ + 3 H₂O", "highest_filled_eV": -11.274, "imaginary_modes_counted_as_real_per_cm": ["50i", "33i", "23i", "15i"]}}, "mechanism": "associative: the centre takes a new group, and the bond breaks afterwards", "lowest_path_found": [{"point": "the reactants' complex", "molecules": "Si₂H₅O₆F + F⁻ + NH₄⁺ + 3 H₂O", "free_energy_at_25_C_kJ_per_mol": {"ωB97M-V": 5.5, "PBE0-D3(BJ)": -3.9, "r²SCAN-D4": -7.8, "LC-ωPBE-D3(BJ)": 8.8, "ωB97M-V in C-PCM": -1.9}, "energy_without_thermal_terms_by_ωB97M-V_kJ_per_mol": -90.6, "centre": "Si6", "centre's_charge": 2.0, "centre's_neighbours": [{"atoms": "Si6–O5", "group": "O(Si), which leaves", "length_ang": 1.615, "bond_order": 0.73, "charge": -1.03, "hydrogen_bonds_accepted": 0}, {"atoms": "Si6–O7", "group": "OH", "length_ang": 1.618, "bond_order": 0.79, "charge": -0.94, "hydrogen_bonds_accepted": 0, "angle_from_the_leaving_atom": 114}, {"atoms": "Si6–O8", "group": "OH", "length_ang": 1.623, "bond_order": 0.77, "charge": -0.93, "hydrogen_bonds_accepted": 1, "angle_from_the_leaving_atom": 110}, {"atoms": "Si6–F9", "group": "F", "length_ang": 1.607, "bond_order": 0.62, "charge": -0.59, "hydrogen_bonds_accepted": 0, "angle_from_the_leaving_atom": 108}]}, {"point": "saddle 1", "what": "Between the two ends of its descents, Si6–F10 forms.", "unstable_mode_per_cm": "177i", "that_mode_mostly_changes": ["Si6–F10"], "free_energy_at_25_C_kJ_per_mol": {"ωB97M-V": 27.6, "PBE0-D3(BJ)": 27.9, "r²SCAN-D4": 21.6, "LC-ωPBE-D3(BJ)": 36.3, "ωB97M-V in C-PCM": 21.4}, "energy_without_thermal_terms_by_ωB97M-V_kJ_per_mol": -70.3, "centre": "Si6", "centre's_charge": 1.97, "centre's_neighbours": [{"atoms": "Si6–O5", "group": "O(Si), which leaves", "length_ang": 1.618, "bond_order": 0.72, "charge": -1.02, "hydrogen_bonds_accepted": 0}, {"atoms": "Si6–O7", "group": "OH", "length_ang": 1.632, "bond_order": 0.77, "charge": -0.91, "hydrogen_bonds_accepted": 0, "angle_from_the_leaving_atom": 117}, {"atoms": "Si6–O8", "group": "OH", "length_ang": 1.644, "bond_order": 0.73, "charge": -0.9, "hydrogen_bonds_accepted": 1, "angle_from_the_leaving_atom": 116}, {"atoms": "Si6–F9", "group": "F", "length_ang": 1.641, "bond_order": 0.56, "charge": -0.6, "hydrogen_bonds_accepted": 1, "angle_from_the_leaving_atom": 100}, {"atoms": "Si6–F10", "group": "F", "length_ang": 2.322, "bond_order": 0.17, "charge": -0.68, "hydrogen_bonds_accepted": 2, "angle_from_the_leaving_atom": 84}]}, {"point": "intermediate 1", "what": "an adduct", "molecules": "Si₂H₅O₆F₂⁻ + NH₄⁺ + 3 H₂O", "free_energy_at_25_C_kJ_per_mol": {"ωB97M-V": 2.8, "PBE0-D3(BJ)": 6.1, "r²SCAN-D4": -0.1, "LC-ωPBE-D3(BJ)": 12.4, "ωB97M-V in C-PCM": -1.1}, "energy_without_thermal_terms_by_ωB97M-V_kJ_per_mol": -98.2, "centre": "Si6", "centre's_charge": 1.94, "centre's_neighbours": [{"atoms": "Si6–O5", "group": "O(Si), which leaves", "length_ang": 1.65, "bond_order": 0.67, "charge": -1.03, "hydrogen_bonds_accepted": 0}, {"atoms": "Si6–O7", "group": "OH", "length_ang": 1.661, "bond_order": 0.73, "charge": -0.91, "hydrogen_bonds_accepted": 0, "angle_from_the_leaving_atom": 119}, {"atoms": "Si6–O8", "group": "OH", "length_ang": 1.677, "bond_order": 0.69, "charge": -0.89, "hydrogen_bonds_accepted": 1, "angle_from_the_leaving_atom": 118}, {"atoms": "Si6–F9", "group": "F", "length_ang": 1.713, "bond_order": 0.48, "charge": -0.62, "hydrogen_bonds_accepted": 1, "angle_from_the_leaving_atom": 92}, {"atoms": "Si6–F10", "group": "F", "length_ang": 1.794, "bond_order": 0.42, "charge": -0.62, "hydrogen_bonds_accepted": 2, "angle_from_the_leaving_atom": 90}]}, {"point": "saddle 2", "what": "Between the two ends of its descents, Si6–O5 breaks.", "unstable_mode_per_cm": "37i", "that_mode_mostly_changes": ["O5–Si6"], "free_energy_at_25_C_kJ_per_mol": {"ωB97M-V": 62.1, "PBE0-D3(BJ)": 56.5, "r²SCAN-D4": 50.0, "LC-ωPBE-D3(BJ)": 70.9, "ωB97M-V in C-PCM": 51.2}, "energy_without_thermal_terms_by_ωB97M-V_kJ_per_mol": -29.9, "centre": "Si6", "centre's_charge": 2.02, "centre's_neighbours": [{"atoms": "Si6–O5", "group": "O(Si), which leaves", "length_ang": 2.644, "bond_order": 0.11, "charge": -1.05, "hydrogen_bonds_accepted": 2}, {"atoms": "Si6–O7", "group": "OH", "length_ang": 1.613, "bond_order": 0.8, "charge": -0.93, "hydrogen_bonds_accepted": 0, "angle_from_the_leaving_atom": 80}, {"atoms": "Si6–O8", "group": "OH", "length_ang": 1.612, "bond_order": 0.81, "charge": -0.92, "hydrogen_bonds_accepted": 0, "angle_from_the_leaving_atom": 82}, {"atoms": "Si6–F9", "group": "F", "length_ang": 1.621, "bond_order": 0.59, "charge": -0.61, "hydrogen_bonds_accepted": 0, "angle_from_the_leaving_atom": 175}, {"atoms": "Si6–F10", "group": "F", "length_ang": 1.609, "bond_order": 0.62, "charge": -0.58, "hydrogen_bonds_accepted": 0, "angle_from_the_leaving_atom": 76}]}, {"point": "the products' complex", "molecules": "SiH₄O₄ + SiHO₂F₂⁻ + NH₄⁺ + 3 H₂O", "free_energy_at_25_C_kJ_per_mol": {"ωB97M-V": 26.5, "PBE0-D3(BJ)": 15.6, "r²SCAN-D4": 12.0, "LC-ωPBE-D3(BJ)": 31.7, "ωB97M-V in C-PCM": 16.3}, "energy_without_thermal_terms_by_ωB97M-V_kJ_per_mol": -59.7, "centre": "Si6", "centre's_charge": 2.0, "centre's_neighbours": [{"atoms": "Si6–O5", "group": "OH(Si), which leaves", "length_ang": 3.572, "bond_order": 0, "charge": -0.91, "hydrogen_bonds_accepted": 1}, {"atoms": "Si6–O7", "group": "OH", "length_ang": 1.623, "bond_order": 0.78, "charge": -0.94, "hydrogen_bonds_accepted": 0}, {"atoms": "Si6–O8", "group": "O", "length_ang": 1.576, "bond_order": 0.94, "charge": -1.04, "hydrogen_bonds_accepted": 3}, {"atoms": "Si6–F9", "group": "F", "length_ang": 1.618, "bond_order": 0.61, "charge": -0.6, "hydrogen_bonds_accepted": 0}, {"atoms": "Si6–F10", "group": "F", "length_ang": 1.615, "bond_order": 0.61, "charge": -0.59, "hydrogen_bonds_accepted": 0}], "imaginary_modes_counted_as_real_per_cm": ["75i"]}], "barrier": {"at_25_C_kJ_per_mol": {"ωB97M-V": 62.1, "PBE0-D3(BJ)": 60.3, "r²SCAN-D4": 57.8, "LC-ωPBE-D3(BJ)": 70.9, "ωB97M-V in C-PCM": 53.1}, "range_over_the_methods_kJ_per_mol": 17.8, "that_range_as_percent_of_ωB97M-V's_barrier": 29, "by_ωB97M-V_it_runs": "from the separate reactants to saddle 2", "its_parts_by_ωB97M-V_kJ_per_mol": {"energy_in_a_vacuum": -119.9, "the_continuum": 90.0, "zero_point_energy": 19.5, "thermal_enthalpy": -11.1, "minus_T_times_entropy": 83.7}, "the_same_rise_by_the_structures'_B3LYP-D4_kJ_per_mol": 57.1}, "rates": [{"celsius": 25, "barrier_by_ωB97M-V_kJ_per_mol": 62.1, "log10_of_the_rate_per_second_with_1_mol_per_L_of_etchant_with_its_parts_together": {"ωB97M-V": 1.9, "PBE0-D3(BJ)": 2.2, "r²SCAN-D4": 2.7, "LC-ωPBE-D3(BJ)": 0.4, "ωB97M-V in C-PCM": 3.5}}, {"celsius": 80, "barrier_by_ωB97M-V_kJ_per_mol": 76.4, "log10_of_the_rate_per_second_with_1_mol_per_L_of_etchant_with_its_parts_together": {"ωB97M-V": 1.6, "PBE0-D3(BJ)": 2.4, "r²SCAN-D4": 3.4, "LC-ωPBE-D3(BJ)": 0.3, "ωB97M-V in C-PCM": 3.2}}], "net_reaction": {"about": "That bond's reaction with the neutral reagent, between separate molecules in the continuum with no explicit water, each at 1 mol/L but for water, which is pure. Against eight measured equilibria, ωB97M-V's net reactions are 28 kJ/mol (109%) too favourable for the four in which HF replaces a borate's OH, and 6 (47%) off on average for the rest. Against the NBS tables (Wagman et al., J. Phys. Chem. Ref. Data 11, Suppl. 2, 1982), ωB97M-V in SMD hydrates a lone HF 14 kJ/mol (43%) too weakly, and a water 4 kJ/mol (16%) too strongly, which by itself makes the side with HF too high.", "smiles": "F + O[Si](O)(O)O[Si](O)(O)F >> O[Si](O)(F)F + O[Si](O)(O)O", "free_energy_at_25_C_kJ_per_mol": {"ωB97M-V": -26.9, "PBE0-D3(BJ)": -25.4, "r²SCAN-D4": -29.9, "LC-ωPBE-D3(BJ)": -23.7, "CCSD(T)": -26.3, "ωB97M-V in C-PCM": -23.3}, "energy_without_thermal_terms_by_ωB97M-V_kJ_per_mol": -18.4}, "starts_in_the_search": 10167, "series": ["Si–OSi(OH)₃, with OH or F on the centre, in which what changes is the number of F groups on the centre", "M(OH)₂F–OM(OH)₃, in which what changes is the element M", "Si(OH)₂F–OSi(OH)₃ with each etchant"], "structures_ang": {"the separate cluster": ["O -1.373 -2.008 1.056", "Si -1.193 -0.834 -0.059", "O -0.459 -1.336 -1.431", "O -2.723 -0.322 -0.278", "O -0.245 0.373 0.488", "Si 1.176 1.127 0.499", "O 1.483 1.993 -0.837", "O 2.341 0.025 0.709", "F 1.125 2.130 1.755", "H -0.593 -2.498 1.358", "H -0.848 -2.066 -1.935", "H -2.898 0.391 -0.910", "H 0.929 2.752 -1.075", "H 3.277 0.275 0.660"], "the reactants' complex": ["O -0.084 3.183 -0.419", "Si 1.209 2.342 0.087", "O 2.228 3.478 0.670", "O 1.946 1.500 -1.097", "O 0.802 1.296 1.283", "Si -0.313 0.387 2.017", "O -1.789 0.526 1.366", "O 0.183 -1.155 2.109", "F -0.478 0.933 3.520", "F -1.781 -0.558 -0.973", "N -1.546 -2.829 0.443", "O 2.083 -1.925 0.483", "O 0.740 -0.851 -1.642", "O -1.811 1.886 -1.994", "H -0.734 2.723 -1.021", "H 3.047 3.193 1.101", "H 1.538 0.634 -1.362", "H -1.881 0.151 0.443", "H 2.917 -1.439 0.569", "H -2.427 -3.204 0.810", "H -1.035 -3.576 -0.039", "H -1.733 -2.031 -0.216", "H -0.968 -2.458 1.220", "H 1.669 -1.588 -0.350", "H 0.982 -1.435 1.561", "H -0.229 -0.758 -1.438", "H 0.796 -1.215 -2.538", "H -1.502 1.846 -2.911", "H -1.828 0.946 -1.682"], "saddle 1": ["O 2.827 0.676 -0.562", "Si 1.654 -0.300 -0.003", "O 2.343 -1.389 0.994", "O 0.883 -1.127 -1.194", "O 0.560 0.591 0.819", "Si -0.957 1.050 1.144", "O -1.163 2.592 1.639", "O -2.147 0.275 0.315", "F -1.193 0.303 2.586", "F -0.811 2.169 -0.886", "N -1.287 -2.521 0.061", "O 1.651 2.998 -1.222", "O 0.204 -2.309 2.507", "O -0.527 0.446 -2.820", "H 2.505 1.572 -0.861", "H 1.713 -1.830 1.610", "H 0.388 -0.584 -1.873", "H -1.104 3.226 0.906", "H 0.286 -2.943 3.236", "H -1.789 -3.355 -0.258", "H -0.521 -2.268 -0.592", "H -1.922 -1.708 0.120", "H -0.866 -2.678 0.999", "H 0.695 2.740 -1.119", "H 1.745 3.268 -2.148", "H -2.271 0.611 -0.587", "H -0.217 -1.520 2.892", "H -0.017 0.838 -3.544", "H -0.661 1.179 -2.159"], "intermediate 1": ["O 2.897 0.609 -0.593", "Si 1.684 -0.327 -0.031", "O 2.350 -1.425 0.975", "O 0.928 -1.162 -1.234", "O 0.599 0.590 0.748", "Si -0.956 1.104 0.950", "O -1.227 2.503 1.803", "O -2.186 0.194 0.264", "F -1.136 0.198 2.393", "F -0.850 2.058 -0.565", "N -1.278 -2.511 0.062", "O 1.699 2.966 -1.275", "O 0.199 -2.194 2.522", "O -0.506 0.489 -2.838", "H 2.596 1.500 -0.905", "H 1.712 -1.819 1.616", "H 0.433 -0.615 -1.900", "H -1.214 3.305 1.261", "H 0.226 -2.658 3.372", "H -1.849 -3.304 -0.247", "H -0.508 -2.320 -0.606", "H -1.846 -1.642 0.131", "H -0.858 -2.700 0.991", "H 0.770 2.745 -1.055", "H 1.687 3.177 -2.221", "H -2.439 0.470 -0.629", "H -0.260 -1.343 2.689", "H 0.025 0.939 -3.513", "H -0.694 1.174 -2.165"], "saddle 2": ["O -1.759 -2.365 0.282", "Si -1.567 -0.953 -0.564", "O -3.046 -0.195 -0.694", "O -1.121 -1.406 -2.072", "O -0.611 0.093 0.155", "Si -1.414 1.724 2.074", "O -0.144 2.556 1.529", "O -2.802 1.656 1.256", "F -1.844 2.634 3.345", "F -1.028 0.363 2.838", "N 1.607 -0.726 1.369", "O 1.495 -2.067 -2.272", "O 2.889 0.003 -1.119", "O 0.904 1.851 -0.893", "H -1.931 -2.282 1.232", "H -3.848 -0.718 -0.839", "H -0.168 -1.660 -2.190", "H 0.267 2.374 0.648", "H -2.939 1.021 0.511", "H 1.582 -1.715 1.636", "H 2.332 -0.577 0.645", "H 1.824 -0.162 2.196", "H 0.665 -0.428 0.943", "H 1.796 -2.207 -3.183", "H 2.050 -1.326 -1.925", "H 3.749 0.305 -1.446", "H 2.285 0.787 -1.150", "H 0.527 2.311 -1.657", "H 0.254 1.106 -0.654"], "the products' complex": ["O -0.059 -2.800 -2.715", "Si -0.478 -1.509 -1.794", "O -2.080 -1.244 -1.956", "O -0.090 -1.767 -0.231", "O 0.411 -0.277 -2.421", "Si 2.501 0.708 0.303", "O 2.780 0.222 -1.221", "O 1.157 0.222 0.966", "F 2.624 2.322 0.338", "F 3.808 0.261 1.139", "N 0.781 -0.778 3.405", "O -0.542 2.165 -2.057", "O -1.006 1.714 0.599", "O -3.189 0.194 0.023", "H -0.375 -3.677 -2.450", "H -2.530 -0.737 -1.225", "H 1.140 -1.739 3.444", "H 1.973 0.005 -1.757", "H 0.388 -1.031 0.254", "H 0.022 0.646 -2.358", "H 0.960 -0.358 2.435", "H -0.227 -0.793 3.600", "H 1.250 -0.219 4.126", "H -1.381 2.342 -2.510", "H -0.770 2.113 -1.095", "H -0.188 1.175 0.804", "H -1.020 2.442 1.238", "H -2.433 0.753 0.331", "H -3.428 -0.355 0.786"]}, "run_times": ["search by a learned potential (OrbMol-v2) plus a model of solvation (29 atoms): 971 s on 32 vCPUs (AMD EPYC).", "convergence of saddles, with the descents to their ends, by B3LYP-D4 in C-PCM water, in PySCF, 2 runs (29 atoms): 794 to 1,260 s each on 16 vCPUs (AMD EPYC, Intel Xeon).", "relaxation of the lowest candidates by B3LYP-D4 in C-PCM water, in PySCF, 4 runs (29 atoms): 152 to 1,036 s each on 16 vCPUs (AMD EPYC, Intel Xeon).", "vibrations by B3LYP-D4 in C-PCM water, in PySCF, 5 runs (29 atoms): 652 to 1,019 s each on 32 vCPUs (AMD EPYC, Intel Xeon).", "search by a learned potential (OrbMol-v2) plus a model of solvation, 2 runs (14 to 15 atoms): 110 to 397 s each on 16 vCPUs (AMD EPYC, Intel Xeon).", "relaxation of the lowest candidates by B3LYP-D4 in C-PCM water, in PySCF (14 atoms): 283 s on 8 vCPUs (AMD EPYC).", "vibrations by B3LYP-D4 in C-PCM water, in PySCF (14 atoms): 184 s on 16 vCPUs (AMD EPYC).", "relaxation of the lowest candidates by B3LYP-D4 in C-PCM water, in PySCF, 4 runs (2 to 15 atoms): 12 to 152 s each on 4 vCPUs (AMD EPYC).", "vibrations by B3LYP-D4 in C-PCM water, in PySCF, 4 runs (2 to 15 atoms): 7 to 250 s each on 4 vCPUs (AMD EPYC).", "search by a learned potential (OrbMol-v2) plus a model of solvation, 3 runs (2 to 9 atoms): 11 to 208 s each on 4 vCPUs (AMD EPYC).", "def2-TZVPD single points in PySCF, in four functionals in SMD water, and in ωB97M-V also in C-PCM and a vacuum, 5 runs (29 atoms): 604 to 864 s each on 8 vCPUs (AMD EPYC, Intel Xeon).", "def2-TZVPD single points in PySCF, in four functionals in SMD water, and in ωB97M-V also in C-PCM and a vacuum, 5 runs (2 to 15 atoms): 11 to 247 s each on 4 vCPUs (AMD EPYC, Intel Xeon)."]}